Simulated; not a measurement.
{"formula": "Sn2(SO4)3", "space_group": "P-1", "property": "point defect", "of": {"defect": "S vacancy", "site": ["S", "2i", 0.3667, 0.2824, 0.9563]}, "method": {"name": "r²SCAN+rVV10 supercell at one k-point, searched from several starting structures in PBEsol, corrected for its size, and set against HSE06's band edges", "program": "VASP 6.6.1, with our DFT code for the band edges and the permittivity, and pydefect 0.10.1 for the correction", "known_error": "Seven anion vacancies' levels were 0.6 eV from measured ones on average; formation energies were 0.5 eV off for Schottky and Frenkel pairs, nearly all in halides, and a like calculation of neutral oxygen vacancies was 0.8 eV off."}, "notes": ["Charges from +4 to −4 were calculated, in a supercell of 102 atoms whose images lie 10.5 Å apart. There, at one mean-value k-point, away from Γ, VASP relaxed 34 defect structures with PBEsol, and then, with r²SCAN+rVV10, the best at each charge that the defect held. A relaxation stops, often at its first step in the second functional, once it is predicted to gain under 4 meV more in the first or 8 meV in the second, and that gain is counted. One that runs out of steps may have up to 50 meV left. The size correction (after Kumagai and Oba) uses a static permittivity of 7 to 23 by axis. Of three sites it is on the one that is lowest at a charge of 0, by 0.62 and 0.77 eV in PBEsol. Its other charges were started only there, and on another site its levels may differ.", "Each charge's spin was chosen at a k-point that splits degenerate levels, and in PBEsol unless another came close there, so a higher one may be the true one. Only the nearest neighbours are listed, so longer bonds may be left out.", "The remaining notes are on the crystal's structure and ground state.", "The gap in r²SCAN+rVV10 is typically 20 to 30% too narrow, by our tests."], "caution": "Some of these results are doubtful; see the notes after them.", "values": {"stable_charges": null, "transition_levels": null, "formation_energy_with_fermi_level_at_valence_band_top_eV": null, "formation_energy_with_fermi_level_in_mid_gap_eV": null}, "structure": {"cell": {"a": 4.828, "b": 8.041, "c": 12.093, "alpha": 88.97, "beta": 86.57, "gamma": 73.51}, "sites": [["Sn", "1a", 0, 0, 0], ["Sn", "1b", 0, 0, 0.5], ["Sn", "2i", 0.2069, 0.4897, 0.2432], ["S", "2i", 0.1391, 0.8409, 0.7505], ["S", "2i", 0.3719, 0.289, 0.513], ["S", "2i", 0.3667, 0.2824, 0.9563], ["O", "2i", 0.0395, 0.6986, 0.7107], ["O", "2i", 0.0642, 0.0672, 0.157], ["O", "2i", 0.1186, 0.9751, 0.6612], ["O", "2i", 0.1901, 0.3638, 0.6081], ["O", "2i", 0.2048, 0.3621, 0.0552], ["O", "2i", 0.2842, 0.1395, 0.4661], ["O", "2i", 0.2966, 0.114, 0.9317], ["O", "2i", 0.3105, 0.7709, 0.0259], ["O", "2i", 0.3234, 0.7882, 0.4485], ["O", "2i", 0.3208, 0.3906, 0.8582], ["O", "2i", 0.3857, 0.4062, 0.4214], ["O", "2i", 0.4337, 0.7841, 0.7851]], "relaxed_in": "r²SCAN+rVV10", "starting_structure": "a calculated one from the Open Quantum Materials Database"}, "ground_state": {"method": "r²SCAN+rVV10", "program": "our DFT code", "energy_above_hull_meV_per_atom": 5, "magnetic_order": "none"}, "notes_on_the_results": {"notes": ["The band edges are HSE06's, by our DFT code, 4.6 eV apart. Aligned by the mean electrostatic potential, HSE06's valence-band top lies 0.52 eV below r²SCAN+rVV10's, and its conduction-band bottom 0.38 eV above r²SCAN+rVV10's, whose gap is 3.72 eV with the supercell's settings. These values leave out spin–orbit coupling, which hardly changes the ground state's gap. Unless it is said below, a deep level stays put while those edges move, so its depth changes by that edge's shift.", "The defect's levels aren't settled, since at a charge of +4 and +1 the whole cell rearranged. Started from the same rearrangement, the perfect supercell gains nothing that matters in PBEsol, so the rearrangement is the defect's own, and reaches too far for this cell.", "The study goes on without counting those runs of the defect, so none of the numbers below is settled. That leaves no calculated state at a charge of +4, though one there may be stable. It may lie far lower, so any formation energy below may be far too high, and any charge beyond those that were calculated is a guess. As the Fermi level rises through the gap, the defect's charge goes from +3 to +2, then 0, then −3, then −4. (+3/+2) lies 0.16 eV above the valence-band top and 4.46 eV below the conduction-band bottom. (+2/0) lies 0.92 eV above the valence-band top and 3.70 eV below the conduction-band bottom. It takes more than one electron at once (negative U), and there the charge +1 lies 0.76 eV higher. (0/−3) lies 2.00 eV above the valence-band top and 2.62 eV below the conduction-band bottom. It takes more than one electron at once (negative U), and there the charge −1 lies 0.12 eV higher and −2 lies 0.26 eV higher. (−3/−4) lies 2.55 eV above the valence-band top and 2.07 eV below the conduction-band bottom.", "At a charge of 0, one O atom nearby moves 2.4 Å, into the empty site, and then has 2 O at 1.42 Å, while one other O atom moves 1.7 Å away from the site, and 6 atoms have between them formed 2 O–O bonds of 1.42 Å and 2 O–Sn bonds of 1.99 Å. At a charge of +2, with two unpaired electrons and 76% of the atoms' spin on two O, one O atom nearby moves 2.0 Å, and then has 1 O at 1.39 Å, while one other O atom moves 1.1 Å towards the site, and 5 atoms have between them formed 2 O–O bonds of 1.29 to 1.39 Å and 1 O–Sn bond of 2.07 Å. At a charge of −3, with one unpaired electron and 65% of the atoms' spin on one O and one Sn, one Sn atom nearby moves 2.8 Å towards the site, and then has 3 O at 2.04 to 2.34 Å, and 8 atoms have between them formed 1 O–O bond of 1.41 Å and 5 O–Sn bonds of 2.04 to 2.25 Å. At a charge of +3, with one unpaired electron and 51% of the atoms' spin on one Sn, one O atom nearby moves 2.0 Å, and then has 1 O at 1.41 Å, while one other O atom moves 1.5 Å towards the site, and 5 atoms have between them formed 2 O–O bonds of 1.34 to 1.41 Å and 1 O–Sn bond of 2.09 Å. At a charge of −4, one Sn atom nearby moves 2.7 Å towards the site, and then has 3 O at 2.11 to 2.22 Å, and 8 atoms have between them formed 1 O–O bond of 1.54 Å and 6 O–Sn bonds of 2.03 to 2.46 Å.", "Formation energy, not settled: 7.01 eV with the Fermi level in mid-gap (5.95 eV at the valence-band top and −1.99 eV at the conduction-band bottom), under the conditions of growth that favour the defect most, with a chemical potential, counted from the element at 0 K, of 0.00 eV for S, in equilibrium with elemental S. Where the energy is below zero, the defect would form until it had moved the Fermi level. These energies put the crystal 5 meV per atom above its competing phases of other formulas, which is within the functional's error, so it is taken as level with them, which narrows the chemical potentials' range or fixes them.", "At a charge of 0 the defect can capture an electron from the conduction-band bottom, which frees 2.51 eV. Its luminescence isn't settled, since its levels aren't, so these numbers are only for information. The atoms then move, by 9.2 amu^½ Å in mass-weighted distance, and give 1.67 eV to phonons, so the emission peaks at 0.83 eV. Of that relaxation, 0.35 eV is the correction for the cell's size, mostly for the ions' polarisation beyond it. The motion and its forces are only those within the cell. By the forces that set off that motion, the phonons' mean energy is 46 meV, and so the Huang–Rhys factor is 37. That makes the band 0.65 eV wide at half its height in the cold, and 0.77 eV at 300 K. The two states' parabolas cross 0.10 eV up, which is the classical barrier to capture without light. Any error in HSE06's gap passes into these energies. This capture is at the level (0/−1), 2.11 eV above the valence-band top and 2.51 eV below the conduction-band bottom. That isn't among the levels above, since the state at a charge of −1 misses being stable by 0.12 eV where it comes nearest. In that state, with one unpaired electron and 91% of the atoms' spin on three O, one O atom nearby moves 1.9 Å, into the empty site, and then has 2 O at 1.35 to 1.38 Å, while 2 other O atoms move 1.3 to 1.4 Å, and 5 atoms have between them formed 2 O–O bonds of 1.35 to 1.38 Å and 2 O–Sn bonds of 2.00 to 2.29 Å.", "At a charge of +4 and +1 at least one starting structure didn't settle, or rearranged the whole cell, and is left out. That near the valence-band top, and at so high a charge, (+3/+2) may not lie in the gap at all, given the error of the correction for the cell's size.", "These further numbers aren't settled. States at a charge of +4 and +1 aren't counted, since the whole cell rearranged. If they are counted, then by r²SCAN+rVV10's own states, at +4, +3, +2, +1, 0, −1, −2, −3 and −4, (+4/+2) lies 0.59 eV above the valence-band top, (+2/+1) lies 0.82 eV above the valence-band top and (+1/0) lies 1.01 eV above the valence-band top."]}, "run_times": {"this_property": ["Our DFT code, r²SCAN single point, 2 runs (34 atoms): 9 s (24 k-points) and 26 s (96 k-points) on 16 vCPUs (AMD EPYC).", "Our DFT code, r²SCAN single point with band energies, 4 runs (34 atoms): from 18 s (48 k-points, bands at 4 k-points) to 66 s (24 k-points, bands at 74 k-points) on 16 vCPUs (AMD EPYC), summing to 2.2 min.", "Our DFT code, HSE06 single point with band energies (34 atoms, 16 k-points, bands at 5 k-points): 4.7 min on 16 vCPUs (AMD EPYC).", "Our DFT code, r²SCAN DFPT Γ-point phonons, permittivity and Born charges with their ground state (34 atoms, 24 k-points, further k-points of its own for the field's response): 2.3 min on 16 vCPUs (AMD EPYC).", "pydefect, finite-size charge corrections, 40 runs: 2 to 4 s each on 4 vCPUs (AMD EPYC), summing to 1.9 min.", "Its runs, timed or not, include those on the perfect crystal, and any on an element, but not those behind its hull of competing phases."]}}